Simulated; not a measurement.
{"formula": "BaMoO4", "space_group": "I4_1/a", "property": "the gap and the moments in a hybrid functional", "method": {"name": "a hybrid functional, starting from the crystal as relaxed in r²SCAN", "program": "dft", "settings": {"hybrid": "r2SCAN0"}, "run_in": "r²SCAN0", "as_run": ["The DFT code calculated the crystal as relaxed in r²SCAN, with no atom moved, in r²SCAN0, which has 25% exact exchange at every range, with the rest of exchange and correlation from r²SCAN."], "in_general": "Bands and any moments are made self-consistent in the hybrid from the ground state's magnetic order, with atoms held and without spin–orbit coupling. The less a crystal screens, the more exact exchange it needs. In our tests against 125 nonmagnetic solids' measured gaps, HSE06 was mostly nearer where PBE0 gave under 5 eV, which averaged 0.5 too wide. PBE0 was nearer above. Beyond 6.5 eV both fell short. The DFT code gives the levels and the moments, and our own scripts find the band edges among them."}, "notes": ["The DFT code calculated the crystal as relaxed in r²SCAN, with no atom moved, in r²SCAN0, which has 25% exact exchange at every range, with the rest of exchange and correlation from r²SCAN."], "values": {"band_gap_by_r²SCAN0_in_eV": 6.65}, "structure": {"origin_choice": 2, "cell": {"a": 5.615, "c": 12.761}, "sites": [["Ba", "4a", 0, 0.25, 0.125], ["Mo", "4b", 0, 0.25, 0.625], ["O", "16f", 0.1209, 0.0177, 0.7025]], "relaxed_in": "r²SCAN", "starting_structure": "a measured one from the Crystallography Open Database"}, "notes_on_the_results": {"notes": ["Band gap (r²SCAN0): 6.65 eV, direct, at Γ. r²SCAN's own gap is 4.51 eV, and direct."]}, "run_times": {"this_calculation": ["r²SCAN0 single point with band energies (12 atoms, 32 k-points, bands at 3 k-points): 39 s on 16 vCPUs (Intel Xeon)."]}}